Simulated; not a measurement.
{"formula": "CaMnCuGe2", "space_group": "I-4m2", "property": "plasma frequency and Fermi velocity", "method": {"name": "r²SCAN", "program": "The DFT code and BoltzTraP2 26.3.1", "known_error": "In our tests on 28 metals, its plasma frequencies missed the measured ones by 13% in the median and were mostly too high, most of all in the magnets Fe and FeSn, at 1.7 and 2.6 times the measured."}, "notes": ["BoltzTraP2 interpolated the bands from 126 irreducible k-points. The sums over the Fermi surface are at 300 K, without spin–orbit coupling. The plasma frequency is Drude's, unscreened. All electrons are taken to have one mean free path λ, which isn't calculated. Correlations that make electrons heavier are left out.", "These are the figures of the magnetic order that is given, and can change much with that order.", "The remaining notes are on the crystal's structure and ground state.", "r²SCAN can give a metal moments that are too large, or that the real one lacks, and can choose the wrong order."], "structure": {"cell": {"a": 4.145, "c": 10.596}, "sites": [["Ca", "2a", 0, 0, 0], ["Mn", "2c", 0, 0.5, 0.25], ["Cu", "2d", 0, 0.5, 0.75], ["Ge", "4e", 0, 0, 0.3805]], "relaxed_in": "r²SCAN", "starting_structure": "a calculated one from the Alexandria database"}, "values": {"plasma_frequency_eV": 3.29, "rms_fermi_velocity_1e5_m_per_s": 6.14, "resistivity_times_mean_free_path_1e-16_ohm_m2": 28.8, "lowest_plasma_frequency_eV": 1.53, "highest_plasma_frequency_eV": 3.88, "resistivity_times_mean_free_path_along_best_axis_1e-16_ohm_m2": 20.8, "resistivity_times_mean_free_path_along_worst_axis_1e-16_ohm_m2": 127}, "ground_state": {"method": "r²SCAN", "program": "dft", "energy_above_hull_meV_per_atom": 13, "magnetic_order": "antiferromagnetic"}, "notes_on_the_results": {"notes": ["The plasma frequency is 3.88 eV in the ab plane and 1.53 along c, with a root mean square of 3.29. On their own k-mesh, these sums have 0.20 states per eV and atom at the Fermi level.", "The resistivity times λ is 20.8 × 10⁻¹⁶ Ω m² in the ab plane and 127 along c, with a harmonic mean of 28.8."]}, "run_times": {"this_property": ["r²SCAN single point with band energies, 3 runs (10 atoms, 486 k-points, spin-polarised): from 19 s (bands at 50 k-points) to 65 s (bands at 320 k-points) on 16 vCPUs (AMD EPYC), summing to 1.9 min.", "BoltzTraP2, band interpolation and Boltzmann transport, 2 runs (10 atoms, 12 bands): 5 s (126 irreducible k-points) and 6 s (50 irreducible k-points) on 4 vCPUs (AMD EPYC).", "Together these used 31 vCPU-minutes."]}}